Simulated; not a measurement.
{"formula": "CuGaS2", "space_group": "I-42d", "property": "infrared spectrum", "method": {"name": "r²SCAN, from the harmonic vibrations at Γ and the Born charges", "program": "dft", "known_error": "In our tests of r²SCAN on 200 measured infrared and Raman lines of 41 crystals, half of the frequencies were within 1.6% and nine in ten within 7%, soft ones worst, but no intensity was compared with a measurement."}, "notes": ["By symmetry, the optical modes are A1 + 3B1, seen in Raman spectra alone; 3B2 + 6E, seen in both Raman and infrared spectra; and 2A2, seen in neither.", "The lines are at their harmonic, transverse frequencies. Stability away from Γ wasn't calculated. Only some are described one by one, mostly the strongest. Intensities are areas, averaged over directions and for a mole of the formula as it's written. A relative one has the largest as 100. Brackets give the direction of the field that is absorbed. Only the main shares of the kinetic energy are given. A line with no motion named may still stretch bonds.", "The remaining notes are on the crystal's structure and ground state.", "r²SCAN puts Cu's and Ag's filled d levels too high, so such a compound's gap is typically 0.6 to 1.1 eV too narrow, and can close."], "values": {"infrared_active_lines": 9, "strongest_line_cm-1": 327, "its_intensity_km_per_mol": 344, "total_intensity_km_per_mol": 946, "highest_polar_longitudinal_frequency_cm-1": 390, "lines": [{"frequency_cm-1": 84, "symmetry": "E (⊥ c)", "relative_intensity": 0, "raman_active": true, "kinetic_energy": "Cu 76%"}, {"frequency_cm-1": 101, "symmetry": "B2 (∥ c)", "relative_intensity": 1, "raman_active": true, "kinetic_energy": "Cu 51%, Ga 38%"}, {"frequency_cm-1": 168, "symmetry": "E (⊥ c)", "relative_intensity": 0, "raman_active": true, "kinetic_energy": "Cu 46%, Ga 43%"}, {"frequency_cm-1": 254, "symmetry": "B2 (∥ c)", "relative_intensity": 42, "raman_active": true, "kinetic_energy": "S 74%, Cu 16%", "motion": "stretches Cu–S"}, {"frequency_cm-1": 267, "symmetry": "E (⊥ c)", "relative_intensity": 42, "raman_active": true, "kinetic_energy": "S 79%", "motion": "stretches Cu–S"}, {"frequency_cm-1": 327, "symmetry": "E (⊥ c)", "relative_intensity": 100, "raman_active": true, "kinetic_energy": "S 67%, Ga 31%", "motion": "stretches Ga–S"}, {"frequency_cm-1": 353, "symmetry": "E (⊥ c)", "relative_intensity": 32, "raman_active": true, "kinetic_energy": "S 82%, Ga 18%", "motion": "stretches Ga–S"}, {"frequency_cm-1": 361, "symmetry": "B2 (∥ c)", "relative_intensity": 58, "raman_active": true, "kinetic_energy": "S 83%, Ga 16%", "motion": "stretches Ga–S"}], "all_absorbing_lines_cm-1": [84, 101, 121, 168, 254, 267, 327, 353, 361], "their_relative_intensities": [0, 1, 0, 0, 42, 42, 100, 32, 58]}, "structure": {"cell": {"a": 5.319, "c": 10.513}, "sites": [["Cu", "4a", 0, 0, 0], ["Ga", "4b", 0, 0, 0.5], ["S", "8d", 0.2501, 0.25, 0.125]], "relaxed_in": "r²SCAN", "starting_structure": "a measured one from the Crystallography Open Database"}, "measured": ["The measured highest zone-centre phonon that isn't an LO mode is 372 cm⁻¹, a mean of published values (quoted by Romero et al., arXiv:1102.0819, 2011).", "A measured frequency includes anharmonicity, which a harmonic one leaves out, and a mode that the measurement doesn't see can lie higher."], "ground_state": {"method": "r²SCAN", "program": "dft", "energy_above_hull_meV_per_atom": 0, "magnetic_order": "none"}, "notes_on_the_results": {"notes": ["The measured lines, matched by symmetry and order, are as quoted by Romero et al. (arXiv:1102.0819).", "The Born charges, as means over directions and each element's atoms, are 0.65 for Cu, 2.75 for Ga and −1.70 for S."]}, "run_times": {"this_property": ["r²SCAN DFPT Γ-point phonons, permittivity and Born charges with their ground state (8 atoms, 147 k-points, 960-point k-mesh for the field's response in a reduced basis): 5.2 min on 16 vCPUs (AMD EPYC)."]}}